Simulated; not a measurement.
{"material": "amorphous La₂O₃", "defect": "interstitial Na", "method": "These results are calculated by density functional theory, in the hybrid HSE06 unless a key names another functional. The film is modelled by 6 periodic cells, with no surface, which were chosen from 9 for a low energy and a wide gap. First the learned potential PET-MAD-S 1.6 quenched them from the melt at about 400 K/ps, with springs to keep hot anions from pairing. r²SCAN then aged each by keeping whichever of over 100 local disturbances lowered it, and r²SCAN+rVV10 relaxed it to zero stress. Plain r²SCAN then relaxed its atoms once more. Each site is a random hollow of a cell. The film only relaxes about the defect, and isn't melted or annealed with it, so an impurity that was there during growth may be bonded otherwise. The search can move the defect by a bond or more, and to another place at each charge. Our plane-wave PAW DFT code relaxed each charge at fixed volume and spin, first in r²SCAN (500 eV) from distorted starts and from the neighbouring charges' structures, and then in HSE06 (450 eV) from the best of those, at Γ. Spin–orbit coupling and zero-point motion are left out. Charged cells have Kumagai and Oba's correction, and vertical levels that of Gake et al., both in our own code, with the film's dielectric constants from perturbation theory in r²SCAN, at Γ in one to three of its cells.", "known_error": "In our tests, mostly on vacancies, H and main-group guests in oxides and nitrides, a site's thermodynamic level in HSE06 moved by 0.05 eV in VASP at the same structures (root mean square), by 0.2 in a cell four times as large, and by 0.2 with 60% more starts, which moved a mean of six sites by 0.1. Most hardly moved, and a few by 1 eV or more. Those starts moved HSE06's vertical levels by 0.4 eV, and formation energies in both HSE06 and r²SCAN by 0.2, apart from two sites in Si₃N₄. Where we compared them, HSE06's gaps of such cells lay from about 1.5 eV under measured ones (SiO₂ and AlN) to about 1 over (Nb₂O₅), so whether a level near an edge is in a real film's gap isn't settled.", "check_against_measurements": "In HSE06, eleven vertical levels in amorphous oxides were 0.9 eV from measured absorption, photoemission and detrapping energies (root mean square), which misses our bar of 0.6, though an absorption also has the attraction that these leave out. The error in a change was 1.2 eV, against 2.1 for predicting none. HSE06's thermodynamic levels in two silicate glasses failed against redox potentials in melts: under 80% of pairs were in order, and changes were worse than predicting none. A melt compensates each charge and these cells don't, and the errors follow the defect's charge, by about 1 eV for each unit.", "definitions": "A level is the Fermi level at which two relaxed charges are equal in energy, whatever barrier lies between them. A vertical level keeps the atoms of its first charge, and has no attraction between electron and hole. Each method's edges are its own highest filled and lowest empty levels of the same cell with nothing added. They can be tail states, and they and the film's own traps can lie on the miscoordinated atoms that a fast quench leaves. U is the level at which a charge gains an electron less that at which it loses one. It is given only at sites where every carrier is on or beside the defect, and the spin on the Na changes in both steps with no bond between anions made or broken, so its mean needn't be the difference of the mean levels. A carrier counts as spread if under about half of it lies in a sphere of 15 atoms' volume. So small a cell can't hold a shallow, hydrogen-like state. A state with no unpaired electron is spin-restricted. Each method has its own state of each charge, which is the lowest that it found, except that one with a spread carrier has to be 0.7 eV lower to count, and one with a carrier trapped elsewhere 0.5 eV. Charges that weren't tried can be lower, as the film itself can trap further carriers. A bond is any contact within 0.45 Å of the covalent radii's sum that no third atom bridges at over 80°. Formation energies have the Fermi level at the method's own valence edge, and exchange atoms with bcc Na. They leave out what the glass itself gained, where undoing the defect shows a gain. If the Na held all the change, its formal valence would be the charge. An atom's spin or share is that in its Voronoi cell.", "charges_tried": ["+1", "0"], "site": "1 of 6", "place_angstrom": [7.86, 4.15, 10.13], "the_host_cells_atoms_by_number_of_bonds_in_r2scan": {"La": {"5": 2, "6": 22, "7": 17, "8": 1}, "O": {"3": 2, "4": 44, "5": 15, "6": 2}}, "structure_before_relaxing_made_from_the_r2scan_host": {"lattice_angstrom": [[12.027, 0.23, 0.23], [0.225, 12.414, -0.317], [0.245, -0.328, 12.133]], "positions_angstrom": {"La1": [8.21, 11.82, 6.51], "La2": [6.06, 0.1, 10.28], "La3": [2.31, 11.12, 9.7], "La4": [4.23, 10.18, 3.52], "La5": [5.82, 3.58, 11.82], "La6": [10.24, 11.91, 10.28], "La7": [8.06, 4.83, 2.61], "La8": [2.68, 5.59, 10.48], "La9": [1.64, 2.22, 10.28], "La10": [10.46, 7.85, 5.32], "La11": [8.44, 8.94, 8.68], "La12": [3.69, 0.41, 1.14], "La13": [8.68, 6.9, 11.78], "La14": [6.08, 7.59, 5.55], "La15": [1.89, 1.33, 4.78], "La16": [4.69, 2.47, 7.89], "La17": [1.86, 6.72, 3.96], "La18": [10.92, 2.04, 8.06], "La19": [7.89, 3.05, 5.91], "La20": [10.48, 9.98, 0.78], "La21": [12.02, 8.44, 9.94], "La22": [5.65, 0.74, 4.33], "La23": [10.21, 0.74, 4.25], "La24": [6.44, 10.21, 0.36], "La25": [6.69, 5.4, 8.74], "La26": [4.8, 11.11, 6.89], "La27": [12.77, 10.44, 3.64], "La28": [10.15, 3.08, 11.61], "La29": [5.02, 7.0, 1.94], "La30": [11.16, 4.2, 4.68], "La31": [8.05, 9.98, 3.64], "La32": [2.45, 8.18, 7.1], "La33": [12.13, 0.87, 1.32], "La34": [2.09, 3.74, 1.67], "La35": [11.43, 6.48, 1.63], "La36": [10.75, 5.68, 8.29], "La37": [7.64, 1.15, 1.41], "La38": [1.79, 4.49, 6.97], "La39": [4.96, 8.41, 9.93], "La40": [-0.36, 10.62, 6.63], "La41": [4.68, 4.27, 4.52], "La42": [2.13, 8.89, 0.52], "O43": [6.67, 15.31, 3.55], "O44": [10.18, 0.83, 12.66], "O45": [6.18, 3.08, 9.66], "O46": [8.02, 11.68, 11.45], "O47": [12.71, 5.19, 3.24], "O48": [3.74, 9.72, 8.36], "O49": [10.08, 10.51, 5.04], "O50": [8.19, 8.41, 5.53], "O51": [3.61, -0.27, 5.23], "O52": [4.93, 5.98, 10.16], "O53": [11.24, 11.61, 2.31], "O54": [4.13, 9.05, 5.65], "O55": [0.99, 9.72, 8.24], "O56": [7.79, 3.27, 0.75], "O57": [0.81, 8.76, 5.38], "O58": [8.37, 9.17, 1.33], "O59": [9.26, 3.05, 3.93], "O60": [9.66, 4.15, 6.99], "O61": [2.84, 3.67, 8.86], "O62": [6.36, 1.2, 6.61], "O63": [0.34, 0.31, 9.21], "O64": [3.15, 6.08, 5.79], "O65": [12.26, -0.14, 5.5], "O66": [0.18, 1.83, 3.12], "O67": [6.65, 5.93, 0.74], "O68": [6.82, 10.91, 8.23], "O69": [5.76, 1.3, 12.34], "O70": [12.46, 2.97, 6.36], "O71": [11.65, 3.73, 9.54], "O72": [9.92, 6.11, 3.69], "O73": [10.47, 8.05, 7.76], "O74": [12.19, 3.25, 0.33], "O75": [6.25, 5.93, 3.83], "O76": [5.4, -0.7, 2.39], "O77": [9.75, 11.13, 8.1], "O78": [3.37, 2.08, 2.91], "O79": [2.57, 8.07, 10.4], "O80": [2.37, 11.26, 1.96], "O81": [3.37, 2.91, 5.96], "O82": [1.17, 6.3, 8.57], "O83": [11.95, 6.03, 6.03], "O84": [6.0, 8.74, 3.21], "O85": [3.52, 5.35, 2.78], "O86": [7.18, 8.46, 10.69], "O87": [1.92, 6.2, 12.65], "O88": [3.96, 0.41, 8.9], "O89": [8.23, 12.45, 3.33], "O90": [9.57, 5.42, 0.74], "O91": [2.79, 8.46, 2.81], "O92": [9.47, 1.61, 9.86], "O93": [2.41, 12.83, 11.41], "O94": [6.44, 10.93, 5.06], "O95": [6.06, 4.38, 6.74], "O96": [6.32, 7.57, 7.95], "O97": [8.83, 6.16, 9.56], "O98": [11.71, 8.67, 2.54], "O99": [3.4, 3.55, 11.76], "O100": [4.47, 8.76, 0.38], "O101": [9.95, 9.49, 10.46], "O102": [0.57, 10.22, 11.31], "O103": [11.13, 7.52, 11.95], "O104": [4.73, -1.43, 11.38], "O105": [9.4, 1.2, 6.42], "Na106": [7.86, 4.15, 10.13]}}, "gap_in_hse06_ev": 4.92, "gap_in_r2scan_ev": 3.86, "levels": [{"charges": "+1/0", "above_valence_edge_in_hse06_ev": 4.05, "below_conduction_edge_in_hse06_ev": 0.87, "above_valence_edge_in_r2scan_ev": 3.28, "notes_on_hse06": ["Here a carrier lies mainly on the film's atoms beyond the defect's first neighbours at charge 0, in a trap that the film has anyway or that the defect made."]}], "states_in_hse06": [{"charge": "+1", "unpaired_electrons": 0, "lowest_of_the_charges_tried_at_fermi_levels": "below 4.05 eV", "formation_energy_in_r2scan_ev": -2.78, "correction_included_in_hse06_ev": 0.14, "bonds_of_the_added_Na": "O at 2.11, O at 2.17, O at 2.35, O at 2.69, O at 2.76 Å", "unpaired_electrons_tried_in_either_method": [0], "starts": {"HSE06": 2, "r²SCAN": 10}, "largest_force_ev_per_angstrom": 0.031, "relaxed_positions_of_atoms_that_moved_over_0.15_angstrom": {"La2": [5.91, 0.06, 10.35], "La8": [2.72, 5.52, 10.35], "La10": [10.42, 7.66, 5.33], "La18": [11.16, 1.81, 8.06], "La19": [7.82, 3.16, 5.76], "La25": [6.76, 5.42, 8.56], "La30": [11.2, 4.1, 4.48], "La34": [2.15, 3.93, 1.56], "La36": [10.56, 5.58, 8.34], "La38": [1.64, 4.44, 6.94], "La40": [-0.4, 10.39, 6.62], "La42": [2.1, 8.71, 0.44], "O49": [9.93, 10.69, 5.09], "O50": [8.23, 8.32, 5.35], "O57": [0.74, 8.61, 5.31], "O60": [8.81, 4.33, 7.52], "O62": [6.45, 1.34, 6.64], "O63": [0.49, 0.28, 9.28], "O64": [2.95, 6.08, 5.78], "O66": [0.05, 1.79, 3.19], "O78": [3.22, 2.24, 2.86], "O79": [2.61, 7.93, 10.33], "O80": [2.33, 11.63, 2.33], "O83": [11.5, 5.75, 6.17], "O87": [1.91, 6.07, 12.56], "O91": [2.75, 8.61, 2.78], "O95": [5.9, 4.38, 6.64], "O97": [8.78, 6.4, 9.59], "O98": [11.84, 8.68, 2.38], "O102": [0.73, 10.02, 11.38], "O105": [9.36, 1.41, 6.51], "Na106": [8.04, 2.41, 8.63]}}, {"charge": "0", "unpaired_electrons": 1, "carriers": "some trapped elsewhere in the film", "lowest_of_the_charges_tried_at_fermi_levels": "above 4.05 eV", "formation_energy_in_r2scan_ev": 0.5, "bonds_of_the_added_Na": "O at 2.10, O at 2.17, O at 2.35 Å", "atoms_with_most_spin": [{"atom": "La5", "spin": 0.16, "from_the_added_atom_angstrom": 3.7, "bonds": "O at 2.30, O at 2.37, O at 2.47, O at 2.49, O at 2.55, O at 3.08 Å"}, {"atom": "La25", "spin": 0.16, "from_the_added_atom_angstrom": 3.1, "bonds": "O at 2.28, O at 2.37, O at 2.37, O at 2.50, O at 2.52 Å"}, {"atom": "Na106", "spin": 0.13}, {"atom": "La28", "spin": 0.11, "from_the_added_atom_angstrom": 3.5, "bonds": "O at 2.37, O at 2.38, O at 2.44, O at 2.45, O at 2.45, O at 2.79 Å"}], "other_minima": [{"uncorrected_energy_over_this_in_hse06_ev": 0.25, "unpaired_electrons": 1}], "unpaired_electrons_tried_in_either_method": [1], "starts": {"HSE06": 3, "r²SCAN": 23}, "largest_force_ev_per_angstrom": 0.003, "relaxed_positions_of_atoms_that_moved_over_0.15_angstrom": {"La2": [5.91, 0.1, 10.33], "La5": [5.96, 3.57, 11.72], "La8": [2.77, 5.54, 10.37], "La10": [10.44, 7.68, 5.25], "La18": [11.14, 1.82, 8.07], "La19": [7.8, 3.15, 5.81], "La25": [6.84, 5.55, 8.53], "La30": [11.2, 4.1, 4.49], "La34": [2.19, 3.91, 1.57], "La36": [10.6, 5.63, 8.32], "La38": [1.63, 4.43, 6.96], "La40": [-0.44, 10.35, 6.63], "La42": [2.14, 8.76, 0.43], "O45": [6.05, 2.5, 9.69], "O49": [9.89, 10.75, 5.09], "O50": [8.26, 8.34, 5.27], "O52": [5.0, 5.93, 9.99], "O57": [0.77, 8.62, 5.29], "O60": [8.82, 4.42, 7.5], "O63": [0.44, 0.32, 9.34], "O64": [2.94, 6.07, 5.8], "O66": [0.03, 1.77, 3.2], "O70": [12.33, 2.9, 6.3], "O71": [11.68, 3.67, 9.38], "O73": [10.53, 8.25, 7.63], "O77": [9.83, 11.3, 8.11], "O78": [3.2, 2.18, 2.86], "O79": [2.64, 7.94, 10.32], "O80": [2.32, 11.56, 2.27], "O83": [11.54, 5.79, 6.14], "O95": [5.88, 4.31, 6.76], "O96": [6.42, 7.69, 7.87], "O97": [8.9, 6.68, 9.43], "O102": [0.75, 10.0, 11.41], "O104": [4.58, -1.43, 11.47], "O105": [9.35, 1.43, 6.51], "Na106": [8.05, 2.66, 8.86]}}]}